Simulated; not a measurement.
{"formula": "AuRhTe4", "space_group": "C2/m", "property": "plasma frequency and Fermi velocity", "method": {"name": "r²SCAN+rVV10", "program": "The DFT code and BoltzTraP2 26.3.1", "known_error": "In our tests on 28 metals, its plasma frequencies missed the measured ones by 13% in the median and were mostly too high, most of all in the magnets Fe and FeSn, at 1.7 and 2.6 times the measured."}, "notes": ["BoltzTraP2 interpolated the bands from 1009 irreducible k-points. The sums over the Fermi surface are at 300 K, without spin–orbit coupling. The plasma frequency is Drude's, unscreened. All electrons are taken to have one mean free path λ, which isn't calculated. Correlations that make electrons heavier are left out."], "caution": "The crystal's structure or ground state is in some doubt; see the notes after the results.", "values": {"plasma_frequency_eV": 3.88, "rms_fermi_velocity_1e5_m_per_s": 6.69, "resistivity_times_mean_free_path_1e-16_ohm_m2": 23.9, "lowest_plasma_frequency_eV": 2.2, "highest_plasma_frequency_eV": 4.62, "resistivity_times_mean_free_path_along_best_axis_1e-16_ohm_m2": 17.3, "resistivity_times_mean_free_path_along_worst_axis_1e-16_ohm_m2": 53.0}, "structure": {"cell": {"a": 12.691, "b": 4.029, "c": 7.208, "beta": 124.33}, "sites": [["Au", "2a", 0, 0, 0], ["Rh", "2d", 0, 0.5, 0.5], ["Te", "4i", 0.1216, 0, 0.7912], ["Te", "4i", 0.3533, 0, 0.6496]], "relaxed_in": "r²SCAN+rVV10", "starting_structure": "a calculated one from the Alexandria database"}, "ground_state": {"method": "r²SCAN+rVV10", "program": "dft", "energy_above_hull_meV_per_atom": 24, "magnetic_order": "none"}, "notes_on_the_results": {"notes": ["The plasma frequency is 4.62 eV along b, 4.35 at 21° from the normal to the ab plane and 2.20 at 2° from [10−1], with a root mean square of 3.88. On their own k-mesh, these sums have 0.33 states per eV and atom at the Fermi level.", "The resistivity times λ is 17.3 × 10⁻¹⁶ Ω m² along b, 20.4 at 22° from the normal to the ab plane and 53.0 at 3° from [10−1], with a harmonic mean of 23.9.", "The remaining notes are on the crystal's structure and ground state.", "The crystal lies 24 meV per atom above another structure of this formula, one built by analogy with a form of AuIrTe₄, in space group P2/m."]}, "run_times": {"this_property": ["r²SCAN+rVV10 single point with band energies, 5 runs (6 atoms, 288 k-points): from 11 s (bands at 152 k-points) to 18 s (bands at 320 k-points) on 16 vCPUs (AMD EPYC), summing to 76 s.", "BoltzTraP2, band interpolation and Boltzmann transport, 3 runs (6 atoms, 5 bands): from 6 s (152 irreducible k-points) to 10 s (1,009 irreducible k-points) on 4 vCPUs (AMD EPYC), summing to 24 s.", "Together these used 22 vCPU-minutes."]}}